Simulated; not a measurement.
{"formula": "K2LaBiTe4", "space_group": "P2/m", "property": "phonon spectrum", "method": {"name": "harmonic phonons by finite displacements in r²SCAN+rVV10", "program": "The DFT code for the forces and phonopy 4.13 for the interpolation, with our own scripts for the force constants and sums", "known_error": "In our tests of r²SCAN on insulators without moments, the highest optical frequency at Γ, without any longitudinal shift, was typically 1.3% from the measured one (91 crystals) and the entropy at 298 K 1.2% (62), with nine in ten within about 6 and 4%, but one soft polar mode was 30% too low."}, "notes": ["The force constants are from frozen waves at 8 distinct wavevectors, on a superlattice that is at least 9 Å across.", "The LO–TO splitting is from Born charges and ε∞ found by perturbation theory with r²SCAN.", "The optical frequencies at Γ are without the shift of the longitudinal modes.", "On a superlattice under 10 Å across the displacements may be off by 5% or more, since it has few of the long waves on which they rest.", "The sums over the modes are given whether or not the crystal survives to each temperature, and leave out anharmonicity and thermal expansion.", "An instability between the calculated wavevectors could be missed, as could a weak one to a uniform strain.", "The Debye temperature is that of a Debye spectrum with the same mean frequency, and can lie far from the usual one, which rests on the sound waves.", "The dispersion's lines are in the reciprocal axes of the conventional cell, and run from Γ up to the wave that doubles the primitive cell. A point with * is interpolated, which is least sure for the lowest branches, and can make a real mode imaginary. At ζ = 0 the longitudinal modes have their shift for that direction. On a superlattice under 10 Å across, a low mode with * can be off by half or more, as one was in our test of HfVGe.", "Wavevectors q are in the reciprocal axes of the conventional cell.", "The vibrations are calculated without spin–orbit coupling, which can shift them with such heavy atoms.", "The remaining notes are on the crystal's structure and ground state.", "Without spin–orbit coupling, the gap in r²SCAN+rVV10 of a compound of Pb, Bi or Po can be far wider than the real one, as it is in PbTe and Bi₂Te₃.", "With spin–orbit coupling a gap in r²SCAN+rVV10 is usually too narrow, so it needn't be nearer the real one than the gap without."], "structure": {"cell": {"a": 8.001, "b": 4.612, "c": 8.545, "beta": 108.18}, "sites": [["K", "1a", 0, 0, 0], ["K", "1e", 0.5, 0.5, 0], ["La", "1f", 0, 0.5, 0.5], ["Bi", "1g", 0.5, 0, 0.5], ["Te", "2m", 0.2456, 0, 0.7196], ["Te", "2n", 0.267, 0.5, 0.2833]], "relaxed_in": "r²SCAN+rVV10", "starting_structure": "a calculated one from the Alexandria database"}, "values": {"has_imaginary_modes": false, "highest_frequency_cm-1": 162, "optical_frequencies_at_gamma_cm-1": [35, 39, 53, 57, 72, 89, 92, 92, 95, 96, 96, 100, 101, 106, 114, 116, 122, 130, 134, 138, 146], "highest_longitudinal_frequency_at_gamma_cm-1": 162, "frequencies_at_zone_boundary_cm-1": {"q = (0, 0, 1/2)": [26, 28, 40, 42, 50, 63, 68, 74, 74, 76, 77, 87, 90, 95, 103, 108, 109, 113, 117, 128, 131, 135, 152, 158], "q = (1/2, 0, 1/2)": [27, 28, 28, 31, 45, 49, 50, 79, 93, 95, 96, 96, 100, 103, 104, 105, 114, 117, 121, 122, 123, 132, 136, 144], "q = (1/2, 0, 0)": [30, 38, 43, 44, 51, 60, 62, 72, 75, 76, 82, 88, 90, 100, 108, 112, 114, 117, 118, 119, 135, 135, 144, 159], "q = (1/2, 1/2, 1/2)": [35, 38, 41, 44, 52, 62, 66, 73, 83, 90, 92, 96, 96, 101, 102, 103, 110, 115, 115, 130, 130, 133, 138, 147], "q = (0, 1/2, 0)": [38, 43, 44, 55, 58, 58, 64, 76, 91, 91, 93, 98, 98, 103, 103, 106, 111, 114, 116, 119, 127, 130, 137, 143], "q = (1/2, 1/2, 0)": [39, 45, 49, 55, 64, 69, 71, 73, 78, 86, 86, 86, 89, 89, 97, 109, 116, 118, 123, 127, 129, 133, 138, 143], "q = (0, 1/2, 1/2)": [39, 49, 51, 61, 64, 64, 73, 76, 79, 79, 83, 84, 94, 99, 102, 112, 115, 118, 120, 128, 130, 130, 134, 142]}, "dispersion_cm-1": {"(ζ, 0, 0)": {"ζ = 0": [0, 0, 0, 35, 39, 53, 57, 80, 91, 92, 93, 95, 96, 96, 100, 106, 113, 114, 122, 122, 131, 136, 144, 161], "ζ = 1/8*": [11, 12, 17, 36, 41, 54, 58, 79, 88, 88, 91, 92, 98, 100, 102, 105, 112, 114, 121, 122, 132, 137, 144, 161], "ζ = 1/4*": [22, 22, 32, 38, 44, 56, 59, 76, 82, 85, 85, 90, 99, 101, 105, 105, 111, 115, 120, 122, 133, 138, 143, 160], "ζ = 3/8*": [29, 32, 41, 45, 46, 59, 61, 73, 77, 79, 83, 88, 94, 100, 107, 109, 113, 116, 118, 122, 134, 137, 144, 159], "ζ = 1/2": [30, 38, 43, 44, 51, 60, 62, 72, 75, 76, 82, 88, 90, 100, 108, 112, 114, 117, 118, 119, 135, 135, 144, 159]}, "(0, ζ, 0)": {"ζ = 0": [0, 0, 0, 37, 39, 57, 72, 72, 89, 92, 93, 95, 96, 96, 101, 106, 110, 114, 116, 130, 134, 138, 146, 153], "ζ = 1/8*": [15, 21, 33, 42, 49, 56, 70, 74, 88, 89, 92, 94, 94, 102, 102, 104, 111, 116, 117, 128, 132, 137, 142, 152], "ζ = 1/4*": [28, 36, 46, 55, 57, 68, 69, 78, 79, 83, 91, 92, 95, 99, 103, 105, 115, 116, 121, 124, 127, 134, 136, 149], "ζ = 3/8*": [38, 40, 46, 56, 59, 64, 68, 75, 85, 90, 92, 93, 95, 102, 104, 107, 114, 116, 116, 117, 129, 130, 136, 145], "ζ = 1/2": [38, 43, 44, 55, 58, 58, 64, 76, 91, 91, 93, 98, 98, 103, 103, 106, 111, 114, 116, 119, 127, 130, 137, 143]}, "(0, 0, ζ)": {"ζ = 0": [0, 0, 0, 35, 39, 53, 57, 73, 90, 92, 93, 95, 96, 96, 100, 101, 106, 114, 122, 124, 130, 136, 144, 162], "ζ = 1/8*": [10, 10, 14, 36, 40, 54, 58, 73, 88, 88, 90, 91, 97, 101, 103, 103, 104, 111, 121, 125, 130, 136, 145, 161], "ζ = 1/4*": [19, 19, 27, 38, 44, 57, 62, 73, 82, 83, 85, 89, 96, 101, 105, 106, 106, 106, 120, 127, 130, 136, 148, 160], "ζ = 3/8*": [24, 26, 36, 41, 48, 60, 66, 74, 76, 79, 79, 88, 92, 97, 103, 107, 108, 110, 118, 128, 130, 135, 151, 159], "ζ = 1/2": [26, 28, 40, 42, 50, 63, 68, 74, 74, 76, 77, 87, 90, 95, 103, 108, 109, 113, 117, 128, 131, 135, 152, 158]}}, "density_of_states": {"bin_width_cm-1": 10, "percent_of_modes": [0, 0, 2, 6, 8, 5, 7, 7, 10, 11, 11, 10, 8, 9, 4, 1, 0]}, "mean_frequency_cm-1": 91, "mean_frequency_by_element_cm-1": {"K": 109, "La": 99, "Bi": 64, "Te": 87}, "debye_temperature_of_the_mean_frequency_K": 175, "widest_gap_cm-1": 0, "zero_point_energy_meV_per_atom": 17.0, "vibrational_free_energy_meV_per_atom": {"50 K": 15, "100 K": 7, "200 K": -25, "298 K": -69, "600 K": -248, "1000 K": -546}, "vibrational_entropy_J_per_K_mol_atoms": {"50 K": 9.4, "100 K": 22.1, "200 K": 38.0, "298 K": 47.7, "600 K": 65.0, "1000 K": 77.7}, "isochoric_heat_capacity_J_per_K_mol_atoms": {"50 K": 14.6, "100 K": 21.4, "200 K": 24.0, "298 K": 24.5, "600 K": 24.8, "1000 K": 24.9}, "isochoric_specific_heat_at_298_K_J_per_g_K": 0.209, "mean_on_site_force_constant_N_per_m": {"K": 29, "La": 94, "Bi": 63, "Te": 64}, "rms_displacement_along_one_axis_at_298_K_Å": {"K": 0.146, "La": 0.112, "Bi": 0.126, "Te": 0.114}, "rms_displacement_along_one_axis_at_0_K_Å": {"K": 0.065, "La": 0.04, "Bi": 0.04, "Te": 0.042}, "rms_displacement_by_axis_at_298_K_Å": {"K": {"a": 0.152, "b": 0.148, "c": 0.139}, "La": {"a": 0.113, "b": 0.1, "c": 0.122}, "Bi": {"a": 0.12, "b": 0.123, "c": 0.133}, "Te": {"a": 0.116, "b": 0.111, "c": 0.116}}}, "ground_state": {"method": "r²SCAN+rVV10", "program": "dft", "energy_above_hull_meV_per_atom": 11, "magnetic_order": "none"}, "notes_on_the_results": {"notes": ["The zone's boundary is listed only where a wave doubles the cell. The softest mode there has 59% of its kinetic energy on Bi and 34% on Te, and moves the atoms mostly along b. Bi moves furthest.", "The spectrum has no gap wider than 6 cm⁻¹."]}, "run_times": {"this_property": ["r²SCAN+rVV10 single point (8 atoms, 96 k-points): 29 s on 4 vCPUs (Intel Xeon).", "r²SCAN+rVV10 single point, 77 runs: from 7 s (8 atoms, 96 k-points) to 92 s (16 atoms, 48 k-points) on 16 vCPUs, summing to 35 min.", "r²SCAN DFPT permittivity and Born charges with their ground state (8 atoms, 54 k-points, further k-points of its own for the field's response): 58 s on 16 vCPUs (Intel Xeon).", "phonopy, phonon spectrum and thermal properties from given force constants (8 atoms): 2 s on 4 vCPUs (Intel Xeon).", "phonopy, phonon density of states from given force constants (8 atoms): 2 s on 4 vCPUs (Intel Xeon).", "phonopy, phonon dispersion from given force constants (8 atoms): 2 s on 4 vCPUs (Intel Xeon).", "Together these used 9.6 vCPU-hours."]}}